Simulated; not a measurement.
{"formula": "BiInTeS2", "space_group": "P2_1/m", "property": "point defect", "of": {"defect": "Mg on In's site"}, "method": {"name": "HSE06 supercell at one k-point, with the atoms held where r²SCAN+rVV10 left them after a search in PBEsol, and corrected for its size", "program": "VASP 6.6.1, with our DFT code for the band gap and the permittivities, and pydefect 0.10.1 for the correction", "known_error": "Only two deep acceptors' levels were checked, which were 0.06 and 0.13 eV deeper than measured; it binds localised holes less deeply than our study in r²SCAN, by up to 2 eV in the widest gaps."}, "notes": ["Charges from +1 to −1 were calculated, in a supercell of 50 atoms whose images lie 11.0 Å apart. There, at one mean-value k-point, away from Γ, VASP relaxed nine defect structures with PBEsol, and then, with r²SCAN+rVV10, the best at each charge that the defect held. A relaxation stops, often at its first step in the second functional, once it is predicted to gain under 4 meV more in the first or 8 meV in the second, and that gain is counted. One that runs out of steps may have up to 50 meV left. The size correction (after Kumagai and Oba) uses a static permittivity of 20 to 109 by axis.", "This Mg has no valence electron left to give once the defect's charge is −1, so at +1 the further holes are on the host's atoms. Only the nearest neighbours are listed, so longer bonds may be left out.", "The remaining notes are on the crystal's structure and ground state.", "With spin–orbit coupling a gap in r²SCAN+rVV10 is usually too narrow, so it needn't be nearer the real one than the gap without."], "caution": "The crystal's structure or ground state is in some doubt; see the notes after the results.", "structure": {"cell": {"a": 6.748, "b": 5.321, "c": 7.947, "beta": 96.66}, "sites": [["Bi", "2e", 0.2416, 0.25, 0.4084], ["In", "2e", 0.1172, 0.25, 0.8619], ["Te", "2e", 0.4946, 0.25, 0.7628], ["S", "2e", 0.9015, 0.25, 0.5711], ["S", "2e", 0.9453, 0.25, 0.1215]], "relaxed_in": "r²SCAN+rVV10", "starting_structure": "a calculated one from the Alexandria database"}, "values": {"host_band_gap_eV": 1.61, "stable_charges": [1, -1], "transition_levels": [{"charges": "+1/-1", "above_valence_band_eV": 0.37, "below_conduction_band_eV": 1.24}]}, "ground_state": {"method": "r²SCAN+rVV10", "program": "our DFT code", "energy_above_hull_meV_per_atom": 110, "magnetic_order": "none"}, "notes_on_the_results": {"notes": ["VASP then ran HSE06 on three of the defect's structures and on the perfect cell, with the atoms held. Those are the states that were stable in r²SCAN or might become so, and the hybrid hasn't tested any other charge. The valence-band top is the perfect cell's highest level, moved by r²SCAN's step from its k-point to the true top, and the gap of 1.6 eV is HSE06's by our DFT code. These values leave out spin–orbit coupling, which narrows the ground state's gap by 0.12 eV.", "As the Fermi level rises through the gap, the defect's charge goes from +1 to −1. (+1/−1) lies 0.37 eV above the valence-band top and 1.24 eV below the conduction-band bottom. It takes more than one electron at once (negative U), and there the charge 0 lies 0.15 eV higher.", "Counting from the valence-band top, the study from r²SCAN+rVV10's energies, in the same gap, has (+1/0) at 0.12 eV; (0/−1) at 0.23 eV. That study's energy at a charge of 0 isn't plain r²SCAN's, whose self-interaction tends to spread a carrier. The trapped hole's energy is taken from its orbital, as calculated in the same structure without that carrier.", "At a charge of −1, it has 4 S at 2.44 to 2.64 Å and 1 Te at 2.83 Å, where In had 4 S at 2.48 to 2.70 Å and 1 Te at 2.75 Å. At a charge of +1, it has 4 S at 2.40 to 2.80 Å and 1 Te at 2.76 Å, where In had 4 S at 2.48 to 2.70 Å and 1 Te at 2.75 Å, and lies 0.5 Å off the site, and one S atom has moved 0.8 Å off its site, and two S have formed a bond of 2.11 Å.", "The remaining notes are on the crystal's structure and ground state.", "Spin–orbit coupling narrows the gap in r²SCAN+rVV10 little, if at all. In our tests on such compounds of Pb, Bi or Po, that gap was typically 20 to 30% narrower than HSE06's, which may itself be too wide."]}, "run_times": {"this_property": ["Our DFT code, r²SCAN single point, 2 runs (10 atoms): 6 s (36 k-points) and 17 s (150 k-points) on 4 vCPUs (AMD EPYC).", "Our DFT code, r²SCAN single point with band energies (10 atoms, 36 k-points, bands at 97 k-points): 9 s on 16 vCPUs (AMD EPYC).", "Our DFT code, r²SCAN single point with band energies, 4 runs (10 atoms): from 9 s (36 k-points, bands at 10 k-points) to 22 s (36 k-points, bands at 67 k-points) on 4 vCPUs, summing to 55 s.", "Our DFT code, HSE06 single point with band energies (10 atoms, 75 k-points, bands at 9 k-points): 6.4 min on 16 vCPUs (AMD EPYC).", "Our DFT code, r²SCAN DFPT Γ-point phonons, permittivity and Born charges with their ground state (10 atoms, 60 k-points, 280-point k-mesh for the density and further k-points of its own for the field's response): 98 s on 16 vCPUs (AMD EPYC).", "Our DFT code, r²SCAN DFPT Γ-point phonons with their ground state (10 atoms, 210 k-points): 56 s on 16 vCPUs (AMD EPYC).", "pydefect, finite-size charge corrections, 13 runs: 2 to 5 s each on 4 vCPUs (AMD EPYC), summing to 35 s.", "Its runs, timed or not, include those on the perfect crystal, and the semilocal search for the defect's structures."]}}